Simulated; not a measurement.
{"step": "CH3NH* → CH3* + NH*", "face": "CoSi₂(111)", "about": "Part of a network of reactions for the thermal atomic layer deposition of CoSi2 on itself. The slab was cut from the crystal at rev-vdW-DF2's lattice (a = 5.349 Å), and is 10.7 Å thick, with its lowest 50% of atoms held and Si outermost. In rev-vdW-DF2 it had the lowest surface energy of 18 endings of 9 low-index faces that aren't polar, each in its smallest cell, at chemical potentials midway between those of the film's equilibria with its two neighbouring solids. In rev-vdW-DF2's tests of this slab with Cl, CO and an adatom, a finer k-mesh than the energies' moved an energy of adsorption by up to 0.02 eV (1.6%), a wider cell (where the site was the same) by 0.01 eV (1.2%), and more held layers by 0.09 eV (7.5%), where the percentages are of those energies' mean size.", "method": "Plane-wave PAW DFT in our DFT code. rev-vdW-DF2 made the structures and vibrations, from starts that learned potentials proposed, and r²SCAN+rVV10, optB88-vdW and RPBE are single points on those structures. optB88-vdW is close kin to rev-vdW-DF2, so their agreement shows little, and RPBE has no dispersion, so it binds large fragments too weakly. A star marks what is adsorbed. Each fragment is alone in its cell on a clean face, where a film that grows is crowded and rough. Energies are electronic, with no zero-point energy unless they say so. The slab is Co36Si72, with its lowest 54 atoms held, in a cell of 1.12 nm² by 27.5 Å, with a dipole correction. Its k-mesh is 2×2 shifted for structures and 3×3 shifted for energies, which are extrapolated from a Gaussian smearing of 0.2 eV. Each energy had a search for lower electronic states. rev-vdW-DF2's also tested for a magnet, and the other methods have spin only where it found one. Wavenumbers are with the slab held still, so by the reduced mass the stretch of a bond to one of its atoms is too low, by up to about half where that atom is much the lighter. Reactants and products are each at their lowest found, and apart, from runs that aren't among those timed here. Atoms count as bonded within 1.22 times the sum of their covalent radii plus 0.1 Å, and hollows of different stacking aren't told apart.", "search": "The learned potential PET-MAD began 18 scans and 40 guesses with the bonds half made, and refined the lowest, which it also tried at 24 other places. Another learned potential climbed from 32 copies of the lowest tops. DFT tried 4 of the lowest paths, and a lower one may exist. Moves between sites and conformers are taken to be faster than the step. One calculator jumped between all these structures, which is the likely cause of any warning on its trajectory's energy.", "known_errors": ["Against 15 barriers of small molecules on Ru, Rh, Ir and NiAl, derived from measurements (three are those of functionals that match molecular beams, one of them RPBE), the mean absolute error was 0.41 eV (46% of the mean size) in rev-vdW-DF2, 0.50 (55%) in r²SCAN+rVV10, 0.35 (39%) in optB88-vdW and 0.16 (18%) in RPBE. On average rev-vdW-DF2 put the 7 from the gas 0.56 eV (77%) too low, the 5 splittings on the surface 0.29 eV (31%) too low and the 3 recombinations 0.28 eV (22%) too high. In rev-vdW-DF2, 29 differences between them of over 0.2 eV (0.87 on average) were 58% off, and 86% had the right sign. So rev-vdW-DF2 missed our pass mark (0.2 eV and 25%, with differences under 50% off and 85% right in sign). RPBE met it. Trends between faces are barely tested. No measured case had a halogen, a precursor or a large ligand, or was on Mo or a silicide.", "A random 162 steps were searched again on PET-MAD alone, about three times as hard and from another seed. In rev-vdW-DF2 its top was over 0.1 eV lower (about 14% of a typical barrier) in 24, and that much higher in 11. Only 10 of the lower ones were converged saddles that lead to the products, and those were at most 0.5 eV lower.", "As a test of the program alone, VASP made r²SCAN+rVV10 single points on the same structures for 1099 steps of smaller fragments without spin. Its barriers differed from our DFT code's by a mean 0.004 eV (0.6% of their mean size), and by at most 0.03."], "outcome": "The top is a saddle that was converged on DFT's forces, with a negative curvature along its mode. DFT relaxations from its two sides gave the structures before and after it. Those could stop at 0.05 eV/Å, so either may be a shelf and no true minimum.", "top_above_the_reactants_eV": {"rev-vdW-DF2": 2.43, "r²SCAN+rVV10": 2.69, "optB88-vdW": 2.38, "RPBE": 2.41, "range": "0.31 eV, 13% of their mean size (0.31 eV without RPBE)"}, "reaction_energy_eV": {"rev-vdW-DF2": 0.42, "r²SCAN+rVV10": 0.53, "optB88-vdW": 0.33, "RPBE": 0.37, "range": "0.20 eV, 48% of their mean size (0.20 eV without RPBE)", "signs": "agree"}, "rates": {"about": "By transition-state theory, at kT/h over the highest in free energy of the top and the two sides, with no tunnelling, diffusion or count of equivalent paths. Where two fragments meet, a constant is per site, and is to be multiplied by both coverages. The adsorbate's atoms vibrate harmonically on a rigid slab, with imaginary modes and those under 50 cm⁻¹ raised to that, which understates the entropy of what is loosely bound.", "°C": [200, 300, 400], "forward": {"rev-vdW-DF2_zero_point_change_to_the_top_eV": -0.16, "rev-vdW-DF2_prefactor_over_the_top_at_300_°C_per_s": "3.0e+13", "log10_rate_constant_per_s": {"rev-vdW-DF2": [-10.9, -6.5, -3.4], "r²SCAN+rVV10": [-13.6, -8.8, -5.4], "optB88-vdW": [-10.4, -6.1, -3.1], "RPBE": [-10.6, -6.3, -3.3], "range": [3.2, 2.7, 2.3], "range_without_RPBE": [3.2, 2.7, 2.3]}}, "backward": {"rev-vdW-DF2_zero_point_change_to_the_top_eV": -0.05, "rev-vdW-DF2_prefactor_over_the_top_at_300_°C_per_s": "1.6e+13", "log10_rate_constant_per_s": {"rev-vdW-DF2": [-7.8, -4.1, -1.4], "r²SCAN+rVV10": [-9.4, -5.4, -2.6], "optB88-vdW": [-8.2, -4.4, -1.8], "RPBE": [-8.0, -4.3, -1.6], "range": [1.6, 1.3, 1.2], "range_without_RPBE": [1.6, 1.3, 1.2]}}}, "in_rev-vdW-DF2": {"apart": {"CH3NH*": "N to 1 Co and 1 Si", "CH3*": "C to 1 Si", "NH*": "N to 1 Co and 2 Si"}, "along_the_path": {"before": {"eV_against_the_top_on_the_structures_mesh": -2.44, "parting_C1–N5_Å": 1.47, "bonded": "N to 1 Co and 1 Si"}, "top": {"eV_against_the_top_on_the_structures_mesh": 0.0, "parting_C1–N5_Å": 2.24, "bonded": "N to 1 Co and 1 Si"}, "after": {"eV_against_the_top_on_the_structures_mesh": -1.95, "parting_C1–N5_Å": 3.13, "bonded": "C to 1 Si; N to 1 Co and 1 Si"}}, "at_the_top": {"bonds_to_the_slab_Å": {"N5–Si(s)": [1.76], "N5–Co(s)": [1.94]}, "own_bonds_Å": {"C1–H2": 1.09, "C1–H3": 1.09, "C1–H4": 1.09, "N5–H6": 1.02}, "bader_charge_e": -0.94, "bader_charges_e": {"C1": -0.1, "H2": 0.05, "H3": 0.04, "H4": 0.05, "N5": -1.34, "H6": 0.37}, "work_function_eV": {"clean": 5.15, "with_it": 4.62}, "d_band_centre_of_the_bonded_atoms_when_clean_eV": -1.26, "largest_move_of_a_slab_atom_Å": 0.16, "wavenumbers_cm-1": "459i 77 122 215 241 381 471 680 700 776 838 1002 1371 1407 3005 3137 3149 3391", "structure_Å": "C1 0.00 0.00 2.46; H2 0.83 -0.70 2.38; H3 0.25 0.94 2.97; H4 -0.92 -0.48 2.79; N5 -1.45 1.06 1.12; H6 -1.58 1.75 1.86; Co(s) -0.85 1.69 -0.61; Si(s) -2.79 0.47 0.14"}}, "run_times": ["a search for a fragment's poses with the learned potential PET-MAD (114 atoms): 260 s on 16 vCPUs (AMD EPYC).", "a search for a step's saddles with the learned potential PET-MAD (114 atoms): 2,041 s on 16 vCPUs (AMD EPYC).", "rev-vdW-DF2 search for a saddle and its ends in our DFT code, with the learned potential PET-MAD choosing the steps, 2 runs (114 atoms): 571 to 1,171 s each on 16 vCPUs (AMD EPYC).", "rev-vdW-DF2 relaxation of a slab in our DFT code (108 atoms): 32 s on 16 vCPUs (AMD EPYC).", "rev-vdW-DF2 single point on a slab in our DFT code, with a search for lower electronic states, 3 runs (108 to 114 atoms): 19 to 315 s each on 16 vCPUs (AMD EPYC).", "r²SCAN+rVV10 single point on a slab in our DFT code, with a search for lower electronic states, 2 runs (108 to 114 atoms): 115 to 247 s each on 16 vCPUs (AMD EPYC).", "optB88-vdW single point on a slab in our DFT code, with a search for lower electronic states, 2 runs (108 to 114 atoms): 45 to 94 s each on 16 vCPUs (AMD EPYC).", "RPBE single point on a slab in our DFT code, with a search for lower electronic states, 2 runs (108 to 114 atoms): 34 to 60 s each on 16 vCPUs (AMD EPYC).", "searches for saddles and their ends with a learned potential, and not DFT (114 atoms): 30 s on one shared H100.", "rev-vdW-DF2 force constants of an adsorbate by finite differences in our DFT code (114 atoms): 2,435 s on 16 vCPUs (Intel Xeon)."]}